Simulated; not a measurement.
{"formula": "K2CdSn", "space_group": "Cmcm", "property": "orbital make-up of the electronic states", "method": {"name": "r²SCAN, with Löwdin's projections of the states", "program": "our DFT code", "known_error": "In our tests on 61 crystals, our DFT code and VASP agreed within 0.05 eV on a centre and 1 point on a share nine times in ten, but another choice of orbitals often changes a share by 10 to 60% of itself, and typically moves a centre by 0.1 eV, or by 0.3 for an early metal's d and 0.7 for a metal's p."}, "notes": ["Our DFT code projects the states on free atoms' orbitals, made orthogonal by Löwdin's method, and our own script averages over energy, so counts and shares are approximate.", "A shell's centre is the mean energy of the middle 80% of its filled states, over all its element's atoms, and its marks are the means around their 10% and 90% points. Its count includes its share of the bonds, so a formally empty shell has one too.", "In our tests against measurement (in arXiv:1505.05245 and arXiv:2007.11150), r²SCAN put the d states of Zn and Cd 1.6 to 3.2 eV too high.", "Energies are from the valence-band top, and states are counted down to −17 eV. A shell may have gaps between its marks, so its centre is a mean and needn't be a level. Weight in a distant band can pull a mark far out, and the centre too.", "The shares of the highest filled and the lowest empty state are means over any states that are degenerate with them. Those within 0.3 eV can differ, since a flatter band nearby can outweigh that state.", "These states are calculated without spin–orbit coupling, which would split Sn 5p."], "caution": "Some of these results are doubtful; see the notes after them.", "structure": {"cell": {"a": 10.929, "b": 8.58, "c": 6.457}, "sites": [["K", "8g", 0.172, 0.3567, 0.25], ["Cd", "4a", 0, 0, 0], ["Sn", "4c", 0, 0.7364, 0.25]], "relaxed_in": "r²SCAN", "starting_structure": "a calculated one from the Alexandria database"}, "values": {"filled_shells": {"K 3p": {"electrons_per_atom": 6.0, "centre_eV": -15.34, "lower_mark_eV": -15.4, "upper_mark_eV": -15.2}, "Cd 4d": {"electrons_per_atom": 10.0, "centre_eV": -9.03, "lower_mark_eV": -9.4, "upper_mark_eV": -8.8}, "Sn 5s": {"electrons_per_atom": 1.7, "centre_eV": -6.46, "lower_mark_eV": -8.0, "upper_mark_eV": -3.2}, "Sn 5p": {"electrons_per_atom": 3.9, "centre_eV": -1.15, "lower_mark_eV": -3.2, "upper_mark_eV": -0.4}}, "shares_within_0.3_eV_of_the_valence_band_top_percent": {"Sn 5p": 83, "Cd 4d": 1, "the rest": 16}, "shares_within_0.3_eV_of_the_conduction_band_bottom_percent": {"Sn 5p": 17, "Sn 5s": 1, "the rest": 82}, "shares_of_the_highest_filled_state_percent": {"Sn 5p": 90, "Cd 4d": 1, "the rest": 9}, "shares_of_the_lowest_empty_state_percent": {"Sn 5p": 22, "the rest": 78}}, "ground_state": {"method": "r²SCAN", "program": "our DFT code", "energy_above_hull_meV_per_atom": 0, "magnetic_order": "none"}, "notes_on_the_results": {"notes": ["The highest energy at which K 3p holds most of the states is −15.20 eV, and the next band begins 5.50 eV above that.", "The rest of the states lies in shells that aren't named, such as most elements' outer s, or in no orbital, as between the atoms. At the conduction-band bottom it is so large that the named shells are a poor description. Most metals' empty p shells aren't projected on, so their neighbours' counts and shares take in part of that weight.", "The remaining notes are on the crystal's structure and ground state.", "Learned potentials relaxed some other structures of this formula and put them higher, and DFT didn't calculate them, so one may still be lower.", "In r²SCAN, a gap as narrow as this crystal's is often half the real one, or less."]}, "run_times": {"this_property": ["Our DFT code, r²SCAN single point with density of states (8 atoms, 5×5×5 k-mesh, 9×9×9 k-mesh for the density of states): 8 s on 16 vCPUs (AMD EPYC)."]}}